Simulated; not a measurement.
{"material": "amorphous As₂₆Se₄₃S₃₁", "nominal_atomic_percent": {"As": 26.0, "S": 31.0, "Se": 43.0}, "how_its_cells_were_made": "A learned potential (a NEP) cooled 6 melts of about 100 atoms (starting temperature 1200 K) at 0.7 K/ps, under 0.3 GPa, and another, PET-MAD, annealed them. VASP, in r²SCAN+rVV10 without spin, then relaxed each glass's atoms and volume at 0 K. The melts were cooled under a load, which was chosen to bring six trial glasses near their measured densities. So fast a quench leaves more disorder than a real glass has, and the composition may really crystallise or unmix.", "cell": "Number 2 of 5. One cell's values scatter about the glass's.", "atoms_in_the_cell": {"As": 26, "S": 31, "Se": 43}, "structure": {"method": "A learned potential's quench, last relaxed in r²SCAN+rVV10 by our DFT code.", "cubic_cell_side_angstrom": 14.176, "positions_angstrom": {"As": [[3.0, 4.38, 0.69], [3.92, 3.55, 11.21], [8.08, 2.2, 2.27], [5.82, 0.05, 5.79], [3.35, 0.57, 3.88], [13.89, 7.76, 6.14], [4.34, 9.18, 8.88], [10.8, 1.15, 3.58], [10.34, 5.3, 2.53], [6.98, 5.91, 12.38], [5.33, 8.91, 14.07], [4.64, 7.18, 3.16], [9.7, 12.13, 2.34], [5.18, 10.62, 5.61], [0.03, 3.82, 1.75], [12.34, 1.33, 8.27], [4.22, 11.36, 11.68], [0.84, 12.2, 1.32], [0.44, 11.71, 12.0], [2.14, 9.94, 3.61], [12.92, 6.44, 13.49], [10.26, 10.81, 6.91], [0.99, 4.12, 5.7], [5.97, 2.72, 13.93], [7.05, 3.5, 5.63], [6.48, 4.54, 8.61]], "S": [[3.95, 6.92, 11.28], [7.36, 2.62, 7.71], [0.29, 13.83, 12.82], [9.61, 8.74, 7.64], [1.26, 6.31, 5.27], [1.97, 13.48, 13.96], [9.37, 11.74, 8.77], [5.01, 13.17, 3.95], [2.85, 11.57, 2.16], [4.55, 6.95, 9.35], [1.24, 13.73, 4.19], [9.38, 10.91, 13.23], [9.53, 10.26, 3.62], [5.58, 12.41, 13.14], [8.57, 0.93, 4.09], [3.86, 1.24, 5.97], [3.54, 2.32, 9.31], [7.65, 2.62, 12.4], [0.87, 13.27, 9.06], [11.35, 7.93, 8.36], [5.96, 5.28, 6.5], [1.67, 2.57, 0.68], [10.72, 7.08, 13.58], [4.03, 3.81, 2.68], [8.52, 5.48, 9.11], [12.55, 11.39, 11.14], [9.01, 12.99, 12.95], [14.1, 12.85, 7.35], [3.05, 3.97, 8.21], [1.28, 5.68, 1.48], [3.87, 7.64, 1.07]], "Se": [[12.07, 2.09, 11.78], [11.66, 3.59, 8.67], [4.19, 1.66, 12.69], [1.55, 4.09, 11.64], [5.9, 10.16, 10.44], [10.5, 3.48, 10.72], [8.7, 4.38, 13.26], [9.32, 4.42, 5.7], [1.02, 7.3, 8.89], [2.78, 10.61, 5.84], [10.19, 1.54, 1.27], [7.27, 13.12, 11.73], [5.76, 12.28, 7.29], [11.0, 11.16, 0.51], [12.98, 6.09, 11.16], [12.04, 6.42, 6.87], [8.44, 11.16, 5.33], [5.85, 8.81, 7.07], [9.04, 6.28, 4.3], [12.59, 5.55, 3.53], [12.81, 3.76, 5.15], [8.81, 13.8, 8.17], [5.82, 5.1, 2.72], [6.13, 10.19, 1.77], [13.08, 8.59, 3.98], [1.48, 6.43, 11.27], [11.72, 0.27, 10.33], [0.67, 9.31, 9.86], [0.8, 4.04, 8.13], [3.02, 12.69, 8.45], [7.41, 7.7, 13.89], [0.28, 10.36, 14.05], [12.76, 9.14, 11.18], [10.67, 7.51, 1.56], [12.46, 4.18, 0.06], [6.44, 0.81, 1.16], [10.63, 0.29, 6.88], [0.22, 0.44, 5.92], [8.11, 7.07, 10.59], [11.6, 13.06, 3.48], [4.02, 13.44, 10.4], [6.72, 8.42, 3.17], [14.08, 10.71, 4.12]]}}, "density": {"method": "The volume that VASP's r²SCAN+rVV10 gave after the learned potential's quench.", "known_error": "It was about 4% under the measured density in 32 chalcogenide glasses and films.", "g_per_cm3": 3.69}, "thermal_conductivity": {"method": "Calculated by the harmonic theory of Allen and Feldman, in r²SCAN+rVV10 without spin, by our plane-wave PAW DFT code. That relaxed the cell's atoms again at its volume, to 0.003 eV/Å, and found its force constants by perturbation theory, at 300 eV and Γ. They were interpolated to 4×4×4 wavevectors, with the long-ranged forces of the Born charges. A mode's diffusivity sums its couplings to the others by the heat flux, and we gave that sum's delta function a Gaussian's standard deviation of 0.44 meV, which is four spacings of the lower half of the modes. The modes have Bose–Einstein statistics, and the structure is frozen at every temperature. Anharmonicity, the long free paths of sound waves, any electrons' heat and a film's interfaces are left out.", "known_error": "It usually reads low, and it failed its check on changes. For about 35 chalcogenide glasses and films at room temperature, it gave a median of about 0.75 of the measured value, and 0.6 to 1.15 for eight in ten. Most bulk selenides read about 0.7, as did Ge₂Sb₂Te₅, the best-measured film, while one laboratory's films and two Te-rich glasses mostly read high. It followed the changes among bulk Ge–Ga–Se glasses, but among like tellurides it did worse than assuming none. Other temperatures are unchecked, and many such glasses soften or crystallise below 600 K.", "at_300_k_w_per_m_k": 0.139, "along_x_y_and_z_at_300_k_w_per_m_k": [0.134, 0.129, 0.153], "by_temperature_w_per_m_k": {"100 K": 0.127, "150 K": 0.134, "200 K": 0.136, "250 K": 0.138, "300 K": 0.139, "400 K": 0.14, "500 K": 0.14, "600 K": 0.14}}, "dielectric_response": {"method": "Perturbation theory in r²SCAN+rVV10 by our DFT code, on one shifted k-point, with the ions' part from the harmonic modes at Γ. One soft mode can dominate that part in a cell.", "known_error": "These weren't checked against measurements, and defect levels in a quenched cell's gap can inflate them. In 99 chalcogenide cells the electronic constant was a median 6% above that of a method in VASP, and the static one 9%.", "electronic_dielectric_constant": 6.86, "static_dielectric_constant": 9.15, "mean_born_charges_e": {"As": 1.64, "S": -0.84, "Se": -0.38}}, "notes_on_the_results": {"remarks": ["One melt gave no relaxation. The relaxation stalled."]}, "run_times": ["r²SCAN+rVV10 relaxation, perturbation theory with a field and Allen–Feldman sums in our DFT code (100 atoms): 928 s on 16 vCPUs (AMD EPYC)."]}